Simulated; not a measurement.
{"formula": "Zr2Co3Ni", "space_group": "R-3m", "property": "plasma frequency and Fermi velocity", "method": {"name": "r²SCAN", "program": "The DFT code and BoltzTraP2 26.3.1", "known_error": "In our tests on 28 metals, its plasma frequencies missed the measured ones by 13% in the median and were mostly too high, most of all in the magnets Fe and FeSn, at 1.7 and 2.6 times the measured."}, "notes": ["BoltzTraP2 interpolated the bands from 670 irreducible k-points. The sums over the Fermi surface are at 300 K, without spin–orbit coupling. The plasma frequency is Drude's, unscreened. All electrons are taken to have one mean free path λ, which isn't calculated. Correlations that make electrons heavier are left out.", "These are the figures of the magnetic order that is given, and can change much with that order.", "The remaining notes are on the crystal's structure and ground state.", "r²SCAN puts the magnetic metals Cr, Fe and Co too low in energy beside many of their compounds, so one that has been made can seem unstable, most of all where that element is among its competing phases.", "r²SCAN can give a metal moments that are too large, or that the real one lacks, and can choose the wrong order."], "values": {"plasma_frequency_eV": 3.43, "rms_fermi_velocity_1e5_m_per_s": 2.67, "resistivity_times_mean_free_path_1e-16_ohm_m2": 12.0, "lowest_plasma_frequency_eV": 3.42, "highest_plasma_frequency_eV": 3.44, "resistivity_times_mean_free_path_along_best_axis_1e-16_ohm_m2": 11.8, "resistivity_times_mean_free_path_along_worst_axis_1e-16_ohm_m2": 12.3, "spin_polarisation_of_current_percent": 15}, "structure": {"cell": {"a": 4.823, "c": 12.519}, "sites": [["Zr", "6c", 0, 0, 0.3804], ["Co", "9d", 0.5, 0, 0.5], ["Ni", "3a", 0, 0, 0]], "relaxed_in": "r²SCAN", "starting_structure": "a calculated one from the Alexandria database"}, "ground_state": {"method": "r²SCAN", "program": "dft", "energy_above_hull_meV_per_atom": 36, "magnetic_order": "ferromagnetic"}, "notes_on_the_results": {"notes": ["The plasma frequency is 3.44 eV in the ab plane and 3.42 along c, with a root mean square of 3.43.", "The resistivity times λ is 11.8 × 10⁻¹⁶ Ω m² in the ab plane and 12.3 along c, with a harmonic mean of 12.0.", "The mean plasma frequency is 2.60 eV for the majority spin and 2.24 eV for the minority spin, which add in squares. In these sums the two spins have 0.43 and 0.46 states per eV and atom, with root-mean-square velocities of 2.90 and 2.43 × 10⁵ m/s. With one relaxation time, the current's spin polarisation is 15%, in favour of the majority spin."]}, "run_times": {"this_property": ["r²SCAN single point with band energies, 5 runs (6 atoms, 1,200 k-points, spin-polarised): from 11 s (bands at 111 k-points) to 21 s (bands at 670 k-points) on 16 vCPUs (AMD EPYC), summing to 86 s.", "BoltzTraP2, band interpolation and Boltzmann transport, 3 runs (6 atoms, 11 bands): from 6 s (288 irreducible k-points) to 9 s (670 irreducible k-points) on 4 vCPUs (AMD EPYC), summing to 22 s.", "Together these used 24 vCPU-minutes."]}}